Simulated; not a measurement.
{"formula": "Ta5As4", "space_group": "I4/m", "property": "Raman spectrum", "method": {"name": "harmonic modes at Γ, from force constants by perturbation theory in r²SCAN", "program": "The DFT code, with our own scripts for the modes and their symmetries", "known_error": "In our tests on 8 metals, half of 23 measured Raman lines were met within 2.1%, but three were 13 to 15% off."}, "notes": ["Only a few kinds of bond are examined in naming a mode's motion, so it may also stretch others.", "The lines' areas aren't calculated.", "The k-points can move a metal's low modes far: in our tests a denser mesh raised one by half in one metal, and made a large imaginary one real in another.", "The values leave out spin–orbit coupling."], "caution": "Some of these results are doubtful; see the notes after them.", "values": {"lines_allowed_by_symmetry": 10, "strongest_line_cm-1": null, "strongest_line_percent_of_area": null, "strongest_line_efficiency_1e-9_per_cm_per_sr": null, "total_efficiency_1e-9_per_cm_per_sr": null, "lines": [{"frequency_cm-1": 98, "symmetry": "Bg", "kinetic_energy_and_motion": "Ta 57%, As 43%"}, {"frequency_cm-1": 106, "symmetry": "Ag", "kinetic_energy_and_motion": "Ta 77%, As 23%"}, {"frequency_cm-1": 117, "symmetry": "Eg", "kinetic_energy_and_motion": "Ta 72%, As 28%"}, {"frequency_cm-1": 129, "symmetry": "Bg", "kinetic_energy_and_motion": "Ta 97%"}, {"frequency_cm-1": 165, "symmetry": "Ag", "kinetic_energy_and_motion": "Ta 75%, As 25%"}, {"frequency_cm-1": 187, "symmetry": "Eg", "kinetic_energy_and_motion": "As 72%, Ta 28%; stretches Ta–As"}, {"frequency_cm-1": 196, "symmetry": "Ag", "kinetic_energy_and_motion": "As 74%, Ta 26%; stretches Ta–As"}, {"frequency_cm-1": 198, "symmetry": "Bg", "kinetic_energy_and_motion": "As 65%, Ta 35%; stretches Ta–As"}, {"frequency_cm-1": 238, "symmetry": "Ag", "kinetic_energy_and_motion": "As 78%, Ta 22%; stretches Ta–As"}, {"frequency_cm-1": 247, "symmetry": "Bg", "kinetic_energy_and_motion": "As 89%; stretches Ta–As"}], "optical_modes_by_where_symmetry_allows_them": {"Raman": "4Ag + 4Bg + 2Eg", "infrared": "2Au + 4Eu", "neither Raman nor infrared": "2Bu"}}, "structure": {"cell": {"a": 9.837, "c": 3.446}, "sites": [["Ta", "2a", 0, 0, 0], ["Ta", "8h", 0.3054, 0.3686, 0], ["As", "8h", 0.0526, 0.2826, 0]], "relaxed_in": "r²SCAN", "starting_structure": "a measured one from the Crystallography Open Database"}, "ground_state": {"method": "r²SCAN", "program": "dft", "energy_above_hull_meV_per_atom": 0, "magnetic_order": "none"}, "notes_on_the_results": {"notes": ["In r²SCAN the crystal has no gap, so any laser would be in resonance.", "A separate calculation of its harmonic spectrum, by frozen waves, found no imaginary mode at its own wavevectors."]}, "run_times": {"this_property": ["r²SCAN DFPT Γ-point phonons with their ground state (9 atoms, 625 k-points): 36 min on 16 vCPUs (AMD EPYC)."]}}